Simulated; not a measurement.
{"formula": "BaSr3Au2", "space_group": "C2/m", "property": "magnetic moments under pressure", "method": {"name": "r²SCAN, from cells of slightly less and more volume with the shape and atoms relaxed, at 0 K", "program": "dft", "known_error": "In our tests of r²SCAN on three strongly magnetic metals, the net moment's fall with pressure was within 12% of the measured one in two of them, but three times too small in YFe₂, and in 29 crystals whose d ln m/d ln V was 1 or more, another meta-GGA found no magnetic order in half, and typically differed by a factor of two in the rest."}, "notes": ["The values leave out spin–orbit coupling."], "caution": "The crystal's structure or ground state is in some doubt; see the notes after the results.", "values": {"log_moment_slope_with_log_volume": -1.05, "hydrostatic_bulk_modulus_GPa": 19.3}, "structure": {"cell": {"a": 21.21, "b": 4.298, "c": 11.544, "beta": 114.91}, "sites": [["Ba", "4i", 0.1138, 0, 0.143], ["Sr", "4i", 0.0109, 0, 0.679], ["Sr", "4i", 0.327, 0, 0.1044], ["Sr", "4i", 0.3222, 0, 0.4418], ["Au", "4i", 0.2462, 0, 0.7908], ["Au", "4i", 0.4805, 0, 0.1099]], "relaxed_in": "r²SCAN", "starting_structure": "a calculated one from the Alexandria database"}, "ground_state": {"method": "r²SCAN", "program": "dft", "energy_above_hull_meV_per_atom": 52, "magnetic_order": "ferromagnetic", "kind_of_order_is_decided_in_this_method": false}, "notes_on_the_results": {"notes": ["With 2% less and more volume (steps of 0.02 in ln V), and the shape and atoms relaxed, in the same magnetic order, the pressure changes by +0.40 and −0.37 GPa, which is a bulk modulus of 19.3 GPa. Each 1% of volume changes a by 0.36%, b by 0.19% and c by 0.47%, and the angles too.", "The integral of the spin density's size, which is 0.17 μB per atom, changes by +1.84% when squeezed and by −2.36% when stretched, so d ln m/d ln V is −1.05. The net moment changes by +0.007 and −0.008 μB per formula unit.", "The remaining notes are on the crystal's structure and ground state.", "The magnetic order is undecided, since no order with opposed spins was tried. DFT often gives a metal weak moments that the real one lacks, so this one's may not be real."]}, "run_times": {"this_property": ["r²SCAN relaxation in a fixed cell, 9 runs (12 atoms, 225 k-points, spin-polarised): from 3.1 min (4 steps) to 5.5 min (3 steps) on 16 vCPUs (Intel Xeon), summing to 36 min."]}}